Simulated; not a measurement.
{"formula": "V2IrN", "space_group": "R-3m", "property": "electric field gradients and quadrupole couplings", "method": {"name": "r²SCAN", "program": "dft", "known_error": "These runs use's own PAW data, which differ from the ground state's."}, "notes": ["The gradients are for atoms at rest. Vzz is the tensor's principal value of largest size. A coupling is the size of eQVzz/h, for the isotope's tabulated quadrupole moment Q (Stone, IAEA, INDC(NDS)-0833, 2021).", "Spin–orbit coupling is left out, which can move the gradients at and beside Ir. In our tests it moved some heavy elements' by next to nothing, and Bi's in Bi₂Se₃ by over half."], "caution": "Some of these results are doubtful; see the notes after them.", "structure": {"cell": {"a": 2.833, "c": 19.427}, "sites": [["V", "6c", 0, 0, 0.2229], ["Ir", "3a", 0, 0, 0], ["N", "3b", 0, 0, 0.5]], "relaxed_in": "r²SCAN", "starting_structure": "a calculated one from the Alexandria database"}, "values": {"sites": {"V": {"Vzz_1e21_V_per_m2": -0.99, "asymmetry": 0.0, "isotope": "51V", "quadrupole_coupling_size_MHz": 1.24, "highest_NQR_line_MHz": 0.266}, "Ir": {"Vzz_1e21_V_per_m2": -13.8, "asymmetry": 0.0, "Vzz_axis": "along c", "isotope": "191Ir", "quadrupole_coupling_size_MHz": 272, "highest_NQR_line_MHz": 136}, "N": {"Vzz_1e21_V_per_m2": 0.26, "asymmetry": 0.0, "isotope": "14N", "quadrupole_coupling_size_MHz": 0.127, "highest_NQR_line_MHz": 0.095}}}, "ground_state": {"method": "r²SCAN", "program": "dft", "energy_above_hull_meV_per_atom": 64, "magnetic_order": "none"}, "notes_on_the_results": {"notes": ["By Löwdin's projections in the DFT code, Ir's d orbitals hold 7.91 electrons, and dxy + dx²−y² − (dxz + dyz)/2 − dz² is −0.08, with z along the axis of Vzz. These counts move charge from anions to cations, so they compare only between sites with like neighbours, and to about 0.03 electron. A positive imbalance makes Vzz more positive, but uneven p orbitals, which aren't counted, often outweigh it.", "The gradient at Ir is less sure than the known error says.", "At V and N, a coarser mesh of k-points may change the gradient by up to a quarter, or by 0.04 × 10²¹ V/m² where it is small."]}, "run_times": {"this_property": ["r²SCAN single point with electric field gradients (4 atoms, 25,600 k-points): 76 s on 4 vCPUs (Intel Xeon).", "r²SCAN single point with electric field gradients on a coarser k-mesh as a check (4 atoms, 10,800 k-points): 31 s on 4 vCPUs (Intel Xeon).", "r²SCAN single point (4 atoms, 6,125 k-points): 30 s on 4 vCPUs (Intel Xeon).", "Together these used 9.1 vCPU-minutes."]}}